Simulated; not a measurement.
{"title": "Diffusion of Ru through Ti₃SiC₂, by Si vacancies", "series": ["Guests in Ti₃SiC₂, on the Si site", "Ru in conducting carbides, on a non-metal's site"], "method": "Plane-wave PAW DFT in our DFT code, in a neutral periodic cell of the ideal crystal, of fixed size, at 0 K, with no zero-point energy or spin–orbit coupling. The learned potential PET-OMat-S 1.0 proposed starting structures, and gives none of the values. r²SCAN relaxed them with quicker settings: a 2×2×2 k-mesh, a smearing of 0.2 eV, coarser grids, larger cores for a host's late metals, and plane waves that fade out around 390 eV. r²SCAN's energies are single points at those structures, on a 6×6×4 mesh (interpolated from a coarser one) with that cutoff at 450 eV and a search for lower electronic and magnetic states, and are extrapolated from a smearing of 0.1 eV to none. PBEsol, RPBE and optB86b-vdW gave single points on the coarse mesh, with spin only where r²SCAN has moments and with those structures stretched to each one's own lattice, and take r²SCAN's correction for the mesh. HSE06 did likewise at r²SCAN's lattice, for r²SCAN's lowest form and highest saddle alone, though a hybrid on so coarse a mesh is unreliable in a conductor.", "search": "The potential found 9 forms and tried 77 paths between them. r²SCAN then made 19 relaxations, screened the saddles that could matter by single points, and made 20 climbing-image elastic bands, from bent starts. No saddle's vibrations were calculated. The search allows one vacancy, within 6.1 Å of the guest, and at most one host atom on a wrong site, so it leaves out clusters of vacancies. This is diffusion through the perfect lattice, while in a real film grain boundaries are often much faster.", "definitions": "The migration barrier is the highest saddle of the lowest path found on which the guest can travel without end, over the defect's lowest form. The pair has to travel as a whole, so the vacancy must also get round the guest, or leave it and come back. A binding energy is positive where the two attract. The activation energies are the highest saddle over the lone guest on its site, with and without the cost of making the vacancy, and hold at low temperature while few guests are paired. But where a vacancy costs less than the binding energy, most guests on these sites are paired in equilibrium, so the one with equilibrium vacancies counts from the pair, and equals the migration barrier. Clusters aren't allowed for. A guest that prefers another sort of site has to pay that difference too. A removed host atom joins its own pure element (hexagonal close-packed Ti; diamond-cubic Si; diamond), so energies for different sites aren't for one equilibrium. A relaxation volume is by how much the defect would swell the crystal at a fixed shape (which the bulk modulus also assumes), and directions are on the conventional cell's three axes.", "known_errors": "Against measurements, the main method's activation energies with equilibrium vacancies, taken at a pure element's chemical potential or midway between the two and not at these records' narrower limits, were 51% off on average (2.25 eV, and at worst 101% too high, for Mo in MoSi₂) for 10 cases in TiC, ZrC, NbC, NiAl, MoSi₂, TiSi₂, CoSi₂ and TiN, and 9 were too high. That misses our mark for the values. The other functionals erred alike. The cell's size and the search's limits explain a part. The rest, which wasn't tested, is probably that real samples are off stoichiometry, and diffuse by clusters of defects or along boundaries. So diffusion in a real film may be many decades faster. The barrier wasn't checked apart from the other terms. In tests, a final mesh 1.6 times as dense moved 9 barriers by 0.01 eV on average (0.4% of their size, and 0.03 eV at most), and 21 vacancies' formation energies by 0.03 eV on average (1.4% of their size, and 0.13 eV at most). Cells of twice the size moved 14 barriers by 0.09 eV on average (3.0% of their size, and 0.39 eV at most), and 12 vacancies' formation energies by 0.07 eV on average (2.3% of their size, and 0.29 eV at most). VASP in our DFT code's place moved 7 barriers by 0.01 eV on average (0.3% of their size, and 0.02 eV at most), and 4 vacancies' formation energies by 0.01 eV on average (0.3% of their size, and 0.02 eV at most). The search can miss a lower path or form. Of 53 routes that a test searched again, twice as hard and with other potentials, 4 ended with a saddle or a resting form over 0.1 eV lower, and 2 with one that much higher, by up to 23% of the barrier. Binding energies are less sure in proportion. The denser mesh moved 7 of them by 0.03 eV on average (9% of their size, and 0.06 eV at most), and the larger cells moved 10 by 0.04 eV (10%, and 0.14 eV at most).", "doubts": ["Some of these results are doubtful; see the notes after them."], "host": {"name": "Ti₃SiC₂", "structure": "layered MAX phase", "space_group": "P6_3/mmc (194)", "r²SCAN lattice constants, Å": [3.067, 3.067, 17.681], "r²SCAN bulk modulus, GPa": 193, "supercell": "192 sites, at least 12.27 Å from their images", "formation energy, eV per atom": {"r²SCAN": -0.97, "PBEsol": -0.93, "RPBE": -0.86, "optB86b-vdW": -0.93}, "r²SCAN mean Bader charges, e": {"Ti": 1.63, "Si": -1.05, "C": -1.92}}, "values": {"migration barrier, eV": {"r²SCAN": 0.76, "PBEsol": 0.76, "RPBE": 0.74, "optB86b-vdW": 0.73, "HSE06": 0.92}, "vacancy's formation energy, eV": {"against pure Si": {"r²SCAN": 2.04, "PBEsol": 2.48, "RPBE": 1.96, "optB86b-vdW": 2.3}}, "activation energy with equilibrium vacancies, eV": {"against pure Si": {"r²SCAN": 2.79, "PBEsol": 3.18, "RPBE": 2.68, "optB86b-vdW": 3.0}}, "binding energy of the lowest pair, eV": {"r²SCAN": 0.01, "PBEsol": 0.06, "RPBE": 0.03, "optB86b-vdW": 0.03}, "activation energy at a fixed concentration of vacancies, eV": {"r²SCAN": 0.75, "PBEsol": 0.7, "RPBE": 0.72, "optB86b-vdW": 0.7}, "r²SCAN binding energy of a pair 5.31 Å apart, eV": 0.01, "the path's highest hop that moves the guest": {"in which": "the guest moves 3.42 Å", "its top over the lowest pair, eV": {"r²SCAN": 0.63, "PBEsol": 0.4, "RPBE": 0.5, "optB86b-vdW": 0.36}}, "directions": "That barrier is for travel within the (0 0 1) plane or any equivalent. No way in all three dimensions was established. A vacancy that goes further than 6.1 Å from the guest wasn't tried, and might open more directions at that barrier.", "agreement": "r²SCAN, PBEsol, RPBE and optB86b-vdW put the migration barrier from 0.73 to 0.76 eV, a spread of 4% of r²SCAN's value."}, "rates": {"about": "Each is log₁₀ of a rate in s⁻¹, as ν exp(−E/kT) with that functional's energy. ν is 3.5 THz, the frequency in a sine-shaped well of the limiting hop's r²SCAN height, length and mass. That leaves out the entropy and the number of equivalent hops, which can add two or more decades, and an error of 0.1 eV is 0.75 decades at 400 °C.", "one pair's passages over the highest saddle": {"100 °C": {"r²SCAN": 2.3, "PBEsol": 2.3, "RPBE": 2.5, "optB86b-vdW": 2.7}, "400 °C": {"r²SCAN": 6.8, "PBEsol": 6.9, "RPBE": 7.0, "optB86b-vdW": 7.1}, "800 °C": {"r²SCAN": 9.0, "PBEsol": 9.0, "RPBE": 9.0, "optB86b-vdW": 9.1}}}, "the lowest form, in r²SCAN": {"form": "The guest is on a site of Si, 0.02 Å from its centre. Empty site: Si (5.3 Å from the guest).", "guest's nearest atoms' distances, Å": {"Si": [2.69, 2.7, 2.7, 2.73, 2.74, 2.76], "Ti": [2.75, 2.75, 2.76, 2.76, 2.77, 2.77]}, "guest's Bader charge, e": -1.19, "guest's Bader volume, Å³": 19.7, "guest's moment, μB": 0.0, "relaxation volume, Å³": 5.4, "atoms around the guest (x y z from it, Å)": "Si -1.41 -2.29 0.00; Si -2.70 -0.05 0.00; Si 1.39 -2.32 0.00; Si 2.73 -0.02 0.00; Si -1.33 2.39 0.00; Ti 0.02 -1.71 2.15; Ti 0.02 -1.71 -2.15; Ti -1.49 0.90 -2.15; Ti -1.49 0.90 2.15; Si 1.34 2.42 0.00; Ti 1.51 0.89 2.14; Ti 1.51 0.89 -2.14"}, "the highest saddle, in r²SCAN": {"on a hop in which": "an atom of Si moves 3.15 Å", "that atom's nearest atoms' distances, Å": {"Si": [2.42, 3.06], "Ti": [2.52, 2.52, 2.77, 2.77, 2.95, 2.95]}, "guest's nearest atoms' distances, Å": {"Si": [2.6, 2.67, 2.7, 2.75, 2.81], "Ti": [2.64, 2.64, 2.75, 2.75, 2.85, 2.85]}, "guest's Bader charge, e": -1.21, "guest's Bader volume, Å³": 20.6, "guest's moment, μB": 0.0, "relaxation volume, Å³": 5.9, "atoms around the guest (x y z from it, Å)": "Si 1.28 2.27 0.00; Ti 1.40 0.68 2.14; Ti 1.40 0.68 -2.14; Si -1.49 2.22 0.00; Si 2.70 -0.14 0.00; Ti -1.62 0.67 2.12; Ti -1.62 0.67 -2.12; Si 1.39 -2.37 0.00; Si -2.78 -0.35 0.00; Ti -0.13 -1.95 2.08; Ti -0.13 -1.95 -2.08"}, "path": {"about": "Energies here are r²SCAN's with the quicker settings, over form A, which is the lowest with the final ones. These hops can be repeated without end, and each round advances the guest by 2.66 Å along [2 1 0] on average.", "forms": {"A": {"energy, eV": 0.0, "form": "The guest is on a site of Si, 0.02 Å from its centre. Empty site: Si (5.3 Å from the guest)."}, "B": {"energy, eV": -0.03, "form": "The guest lies off the sites, 0.76 Å from the nearest. Empty or shared sites: Si (0.8 Å from the guest), Si (3.2 Å from the guest), Si (3.8 Å from the guest). An atom of Si lies off the sites, 2.47 Å from the guest."}, "C": {"energy, eV": 0.02, "form": "The guest is on a site of Si, 0.19 Å from its centre. Empty site: Si (3.2 Å from the guest)."}, "D": {"energy, eV": 0.07, "form": "The guest is on a site of Si, 0.33 Å from its centre. Empty or shared sites: Si (3.4 Å from the guest), Si (3.4 Å from the guest). An atom of Si lies off the sites, 2.41 Å from the guest."}, "E": {"energy, eV": 0.11, "form": "The guest is on a site of Si, 0.04 Å from its centre. Empty site: Si (5.3 Å from the guest)."}}, "hops": [{"from": "B", "to": "C", "in which": "an atom of Si moves 1.18 Å", "top, eV": 0.16}, {"from": "C", "to": "D", "in which": "an atom of Si moves 1.04 Å", "top, eV": 0.07}, {"from": "D", "to": "C", "in which": "an atom of Si moves 1.04 Å", "top, eV": 0.07}, {"from": "C", "to": "E", "in which": "an atom of Si moves 3.15 Å", "top, eV": 0.74}, {"from": "E", "to": "C", "in which": "an atom of Si moves 3.15 Å", "top, eV": 0.74}, {"from": "C", "to": "C", "in which": "the guest moves 3.42 Å", "top, eV": 0.57}, {"from": "C", "to": "B", "in which": "an atom of Si moves 1.18 Å", "top, eV": 0.16}]}, "notes_on_the_results": {"doubts": ["The search stopped with hops still untried that might give a lower path."]}, "run_times": ["r²SCAN relaxation of the perfect supercell, in our DFT code (192 atoms): 189 s on 16 vCPUs (AMD EPYC).", "r²SCAN single points at the full cutoff, on the fine mesh with a search for lower electronic states, and on the coarse mesh, in our DFT code, 8 runs (191 to 192 atoms): 796 to 4,802 s each on 32 vCPUs (AMD EPYC, Intel Xeon).", "single points in PBEsol, RPBE, optB86b-vdW, in our DFT code, 3 runs (191 to 192 atoms): 313 to 543 s each on 8 vCPUs (AMD EPYC, Intel Xeon).", "relaxations of a reference crystal or molecule in each functional, in our DFT code, 10 runs (2 to 12 atoms): 5 to 29 s each on 8 vCPUs (AMD EPYC).", "a search for forms and paths with the learned potential PET-OMat-S 1.0, which only proposes structures (191 atoms): 1,839 s on 8 vCPUs (AMD EPYC).", "a stretch of the search for the lowest path, which is many r²SCAN relaxations and elastic bands, in our DFT code, 9 runs (191 atoms): 2 to 4,583 s each on 16 vCPUs (AMD EPYC).", "single points in PBEsol, RPBE, optB86b-vdW, in our DFT code (191 atoms): 5,761 s on 16 vCPUs (Intel Xeon).", "single points in HSE06, in our DFT code (191 atoms): 74 s on one H100.", "a search for single sites' forms with the learned potential PET-OMat-S 1.0, which only proposes structures, 2 runs (191 to 192 atoms): 95 to 1,335 s each on 4 vCPUs (AMD EPYC, Intel Xeon).", "r²SCAN relaxations of one site, in our DFT code, 2 runs (191 to 192 atoms): 210 to 658 s each on 8 vCPUs (AMD EPYC)."]}